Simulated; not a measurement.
{"formula": "CaCO3", "space_group": "Pnma", "property": "point defect", "of": {"defect": "interstitial Ca"}, "method": {"name": "r²SCAN supercell at one k-point, searched from several starting structures in PBEsol, relaxed in VASP, given its energies by single points in our DFT code, corrected for its size, and set against HSE06's band edges", "program": "VASP 6.6.1 for the supercells' structures, with our DFT code for their energies, our DFT code for the band edges and the permittivity, and pydefect 0.10.1 for the correction", "known_error": "This sort of defect wasn't checked systematically, but donors' levels deeper than 0.1 eV were 0.4 eV from measured ones on average, and anion vacancies' 0.6 eV; formation energies were 0.5 eV off for Schottky and Frenkel pairs, nearly all in halides, and a like calculation of neutral oxygen vacancies was 0.8 eV off. All those tests but the oxygen vacancies' had VASP's energies for the supercells, and not our DFT code's. The cells weren't relaxed again in our DFT code, which would usually change the energies only slightly."}, "notes": ["Charges from +2 to 0 were calculated, in a supercell of 80 atoms whose images lie 9.9 Å apart. There, at one mean-value k-point, away from Γ, VASP relaxed seven defect structures with PBEsol, and then, with r²SCAN, the best at each charge that the defect held. A relaxation stops, often at its first step in the second functional, once it is predicted to gain under 4 meV more in the first or 8 meV in the second, and that gain is counted. One that runs out of steps may have up to 50 meV left. The size correction (after Kumagai and Oba) uses a static permittivity of 6.9 to 12.1 by axis.", "Only its likeliest places were calculated, so a lower one may have been missed. Only the nearest neighbours are listed, so longer bonds may be left out. HSE06 often makes so wide a gap too narrow, by a few tenths of an eV or, in the widest, by over 2 eV, so levels may lie further from one edge or both than is given, and one just inside the true gap may be missed. The edges' error also passes into the formation energies of charged states, and of those with a shallow or localised carrier.", "The remaining notes are on the crystal's structure and ground state.", "The gap in r²SCAN is typically 20 to 30% too narrow, by our tests."], "caution": "Some of these results are doubtful; see the notes after them.", "structure": {"cell": {"a": 5.694, "b": 4.956, "c": 7.945}, "sites": [["Ca", "4c", 0.2404, 0.25, 0.0848], ["C", "4c", 0.0866, 0.25, 0.7377], ["O", "4c", 0.0972, 0.25, 0.5769], ["O", "8d", 0.0884, 0.0258, 0.8195]], "relaxed_in": "r²SCAN", "starting_structure": "a measured one from the Crystallography Open Database"}, "values": {"host_band_gap_eV": 6.22, "stable_charges": [2, 0], "further_charges_may_be_stable": true, "transition_levels": [{"charges": "+2/0", "above_valence_band_eV": 3.93, "below_conduction_band_eV": 2.29}], "formation_energy_with_fermi_level_at_valence_band_top_eV": {"+2": -2.66, "+1": 2.08, "0": 5.19}, "formation_energy_with_fermi_level_in_mid_gap_eV": 3.55, "growth_for_these_energies": {"favours_the_defect": "most", "chemical_potentials_from_elements_at_0_K_eV": {"Ca": -3.57}, "in_equilibrium_with": ["elemental C", "solid CaO from the Materials Project"]}, "opposite_growth": {"chemical_potentials_from_elements_at_0_K_eV": {"Ca": -6.97}, "in_equilibrium_with": ["O₂ gas at 1000 K and 1 bar", "solid CO₂ from the Materials Project"], "adds_to_formation_energy_eV": 3.4}}, "ground_state": {"method": "r²SCAN", "program": "our DFT code", "energy_above_hull_meV_per_atom": 0, "magnetic_order": "none"}, "notes_on_the_results": {"notes": ["Aligned by the mean electrostatic potential, HSE06's valence-band top lies 0.87 eV below r²SCAN's, and its conduction-band bottom 0.48 eV above r²SCAN's, whose gap is 4.86 eV with the supercell's settings. Unless it is said below, a deep level stays put while those edges move, so its depth changes by that edge's shift.", "The formation energies and levels are from single points in our DFT code with r²SCAN, at the same k-point, on the structures that VASP relaxed: the perfect cell's and the defect's at charges of +2, +1 and 0. The elements' energies are our DFT code's too, as the chemical potentials are. The structures, the spins and the orbitals that decide which states count are VASP's. So are r²SCAN's own gap and band edges above.", "The level (+2/0) takes more than one electron at once (negative U), and there the charge +1 lies 0.82 eV higher.", "At a charge of +2, it has 7 O at 2.10 to 2.43 Å. At a charge of 0, it has 7 O at 2.15 to 2.47 Å, and 2 C atoms have moved 0.6 to 0.7 Å off their sites.", "From its element at 0 K, whatever else that would form, it costs 3.57 eV less.", "No run was made at a negative charge, since the search stops where PBEsol shows no level of the defect's own for more electrons, so such a state isn't ruled out.", "O₂ is taken as no richer than at 1000 K and 1 bar, and all else is at 0 K. With the Fermi level less than 1.33 eV above the valence-band top its energy is below zero, so it would form until it had pushed the Fermi level back."]}, "run_times": {"this_property": ["Our DFT code, r²SCAN single point (20 atoms, 54 k-points): 15 s on 4 vCPUs (Intel Xeon).", "Our DFT code, HSE06 single point with band energies (20 atoms, 24 k-points, bands at 1 k-point): 47 s on 16 vCPUs (Intel Xeon).", "Our DFT code, r²SCAN single point with band energies (20 atoms, 90 k-points, bands at 4 k-points): 27 s on 4 vCPUs (Intel Xeon).", "Our DFT code, r²SCAN DFPT Γ-point phonons, permittivity and Born charges with their ground state (20 atoms, 54 k-points, further k-points of its own for the field's response): 48 s on 16 vCPUs (Intel Xeon).", "pydefect, finite-size charge corrections, 7 runs: 2 to 3 s each on 4 vCPUs, summing to 18 s.", "Our DFT code, r²SCAN single point, 4 runs (1 k-point): from 28 s (81 atoms) to 56 s (81 atoms, spin-polarised, charged cell) on 4 vCPUs (Intel Xeon), summing to 2.5 min.", "Its runs, timed or not, include those on the perfect crystal, and any on an element, but not those behind its hull of competing phases."]}}